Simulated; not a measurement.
{"formula": "BaCrO4", "space_group": "Cmcm", "property": "refractive index and optical absorption", "method": {"name": "r²SCAN by independent particles, moved to HSE06's gap, without excitons, local fields, phonons or spin–orbit coupling", "program": "dft", "known_error": "In our tests on 54 crystals with direct gaps over 1.2 eV, it missed the refractive index measured below the gap by 3% on average, while Abbe numbers were about a quarter too high, and absorption near the edge was often only half the measured."}, "notes": ["The chromate ion also absorbs light below this gap, by an excitation within the ion, so the gap is no edge of absorption. The onsets and the Abbe number are then too high, and the index too low.", "The onsets share the error of HSE06's gap. We have no test on chromates, and in our tests on 35 oxides of other early transition metals with wide gaps, HSE06 lay 1.0 eV above the measured edge of absorption on average.", "Coordinates of k are in the reciprocal axes of the conventional cell.", "The remaining notes are on the crystal's structure and ground state.", "In a chromate or an alkali metal's vanadate, the gap in r²SCAN can be too wide, as four were by 15 to 23% in our tests."], "caution": "The crystal's structure or ground state is in some doubt; see the notes after the results.", "values": {"refractive_index_at_long_wavelengths": 1.91, "electronic_permittivity": 3.67, "refractive_index_at_589_nm": 1.98, "refractive_index_at_589_nm_by_polarisation": {"along a": 1.95, "along b": 2.03, "along c": 1.95}, "birefringence_at_long_wavelengths": 0.077, "birefringence_at_589_nm": 0.086, "abbe_number": 20, "onset_of_direct_absorption_at_1_per_μm_eV": 4.17, "onset_above_band_gap_eV": 0.1, "onset_of_direct_absorption_at_10_per_μm_eV": 4.45, "direct_absorption_at_589_nm_per_μm": 0, "efficiency_of_an_ideal_solar_cell_0.5_μm_thick_by_direct_absorption_percent": 0.0}, "measured": ["Measured on BaCrO4 (hashemite, Pnma): refractive index 1.96 (at 589 nm, orthorhombic)."], "structure": {"cell": {"a": 7.793, "b": 6.918, "c": 7.981}, "sites": [["Ba", "4c", 0, 0.1512, 0.25], ["Cr", "4c", 0, 0.6529, 0.25], ["O", "8f", 0, 0.2047, 0.5855], ["O", "8g", 0.1688, 0.5114, 0.25]], "relaxed_in": "r²SCAN", "starting_structure": "a calculated one from the Alexandria database"}, "ground_state": {"method": "r²SCAN", "program": "dft", "energy_above_hull_meV_per_atom": 36, "magnetic_order": "none"}, "notes_on_the_results": {"notes": ["Every transition is moved up by 1.13 eV, which makes the least direct gap 4.07 eV, as in HSE06. That is also its band gap.", "The transition across r²SCAN's least direct gap, at the zone-boundary point k = (1, 0, 0), is forbidden or nearly so: its Kane energy 2|p|²/m is under 0.01 eV. The first transition at that point whose mean Kane energy is 1 eV or more lies 1.91 eV higher.", "Some polarisation reaches 1 per μm at 4.14 eV, and at 4.42 eV all of them do, a spread of 0.28 eV. By axis, it is first reached at 4.25 eV along a, 4.14 eV along b and 4.42 eV along c.", "Up to 11 eV, the mean ε₂, smoothed by 0.1 eV, has 6 peaks, of which the lowest in energy and the most prominent are 5.9 at 4.9 eV, 3.7 at 6.7 eV, 6.2 at 8.1 eV and 3.8 at 9.6 eV.", "The remaining notes are on the crystal's structure and ground state.", "The crystal lies 36 meV per atom above another structure of this formula, one from the Materials Project in space group Pnma."]}, "run_times": {"this_property": ["HSE06 single point with band energies (12 atoms, 63 k-points, bands at 5 k-points): 14 s on 16 vCPUs (AMD EPYC).", "r²SCAN single point with independent-particle optics (12 atoms, 72 k-points, 36-point k-mesh for the optics, 112 bands, k·p interpolation between the k-points): 49 s on 4 vCPUs (AMD EPYC).", "r²SCAN single point with independent-particle optics (12 atoms, 72 k-points, 1 k-point for the optics, 42 empty bands): 13 s on 4 vCPUs (AMD EPYC).", "Together these used 7.9 vCPU-minutes."]}}